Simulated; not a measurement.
{"formula": "Zr4C2SbP", "space_group": "P-6m2", "property": "Mössbauer parameters", "of": {"nucleus": "121Sb"}, "method": {"name": "r²SCAN", "program": "dft", "known_error": "In our tests its isomer shifts missed 16 measured ones by 0.5 mm/s on average, and its quadrupole couplings missed 83 measured ones of various elements, three of them Sb's, by 10% in the median."}, "notes": ["The parameters are for atoms at rest. Velocities are for the γ ray of 37.13 keV. The coupling is eQVzz, for the ground level's tabulated quadrupole moment Q of −543 mb (Stone, IAEA, INDC(NDS)-0833, 2021).", "The isomer shift is against InSb, from the density at the nucleus by a straight line that is fitted to the measured shifts of 16 sites. In our tests that line put InSb itself at +0.47 mm/s, and not at zero. How well it ranks similar crystals hasn't been tested.", "Spin–orbit coupling is left out, which can move the gradients at and beside Sb. In our tests it moved some heavy elements' by next to nothing, and Bi's in Bi₂Se₃ by over half."], "values": {"sites": {"Sb": {"isomer_shift_mm_per_s": 0.16, "quadrupole_coupling_mm_per_s": 10.96, "Vzz_1e21_V_per_m2": -25.0, "asymmetry": 0, "Vzz_axis": "along c"}}}, "structure": {"cell": {"a": 3.449, "c": 13.128}, "sites": [["Zr", "2g", 0, 0, 0.3648], ["Zr", "2h", "1/3", "2/3", 0.174], ["C", "2i", "2/3", "1/3", 0.2667], ["Sb", "1a", 0, 0, 0], ["P", "1d", "1/3", "2/3", 0.5]], "relaxed_in": "r²SCAN", "starting_structure": "a calculated one from the Open Quantum Materials Database"}, "ground_state": {"method": "r²SCAN", "program": "dft", "energy_above_hull_meV_per_atom": 72, "magnetic_order": "none"}, "notes_on_the_results": {"notes": ["By Löwdin's projections, Sb's valence shell holds 1.60 s and 3.57 p electrons, of which the p orbital along the axis of Vzz holds 1.35 electrons, and the two across it 1.11 each on average. These counts move charge from anions to cations, so they compare only between sites with like neighbours, and to about 0.03 electron. In our tests such counts followed large changes of a gradient, but not always those of about 10%. In a few test crystals an s electron was worth about −19 mm/s of shift, and a p electron +1."]}, "run_times": {"this_property": ["r²SCAN single point with electric field gradients (8 atoms, 4,032 k-points): 9 s on 16 vCPUs (AMD EPYC).", "r²SCAN single point with electric field gradients (8 atoms, 1,620 k-points): 24 s on 4 vCPUs (Intel Xeon).", "r²SCAN single point (8 atoms, 784 k-points): 24 s on 4 vCPUs (Intel Xeon).", "Together these used 5.6 vCPU-minutes."]}}